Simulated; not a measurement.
{"formula": "Li2B4O7", "space_group": "I4_1cd", "property": "refractive index and optical absorption", "method": {"name": "r²SCAN by independent particles, moved to HSE06's gap, without excitons, local fields, phonons or spin–orbit coupling", "program": "dft", "known_error": "In our tests on 54 crystals with direct gaps over 1.2 eV, it missed the refractive index measured below the gap by 3% on average, while Abbe numbers were about a quarter too high, and absorption near the edge was often only half the measured."}, "notes": ["The onsets share the error of HSE06's gap. In our tests on 19 crystals other than halides to which it gave over 6 eV, HSE06 missed the measured gap, mostly an edge of absorption, by 0.65 eV on average, and was usually too narrow.", "The remaining notes are on the crystal's structure and ground state.", "The gap in r²SCAN is typically 20 to 30% too narrow, by our tests."], "caution": "The crystal's structure or ground state is in some doubt; see the notes after the results.", "values": {"refractive_index_at_long_wavelengths": 1.57, "electronic_permittivity": 2.47, "refractive_index_at_589_nm": 1.58, "refractive_index_at_589_nm_by_polarisation": {"across c": 1.6, "along c": 1.55}, "birefringence_at_long_wavelengths": 0.041, "birefringence_at_589_nm": 0.042, "abbe_number": 90, "onset_of_direct_absorption_at_1_per_μm_eV": 8.02, "onset_above_band_gap_eV": 0.26, "onset_of_direct_absorption_at_10_per_μm_eV": 8.91, "direct_absorption_at_589_nm_per_μm": 0, "efficiency_of_an_ideal_solar_cell_0.5_μm_thick_by_direct_absorption_percent": 0.0}, "measured": ["Measured: refractive index 1.6088 (single crystal, at 632.82 nm, in the basal plane, 298 K).", "Measured: refractive index 1.5968 (at 1100 nm, in the basal plane, 293 K).", "Measured: refractive index 1.5422 (at 1100 nm, along c, 293 K).", "Measured: refractive index 1.6088 (at 633 nm, in the basal plane).", "Measured: refractive index 1.5367 (single crystal, at 1529.58 nm, along c, 298 K).", "Measured: size of the birefringence 0.055 (at 1014 nm)."], "structure": {"cell": {"a": 9.443, "c": 10.471}, "sites": [["Li", "16b", 0.1569, 0.1727, 0], ["B", "16b", 0.0521, 0.1128, 0.7409], ["B", "16b", 0.0853, 0.3317, 0.6093], ["O", "8a", 0, 0, 0.1613], ["O", "16b", 0.058, 0.3438, 0.089], ["O", "16b", 0.0689, 0.1778, 0.3134], ["O", "16b", 0.1362, 0.2193, 0.6753]], "relaxed_in": "r²SCAN", "starting_structure": "a measured one from the Crystallography Open Database"}, "ground_state": {"method": "r²SCAN", "program": "dft", "energy_above_hull_meV_per_atom": 1, "magnetic_order": "none"}, "notes_on_the_results": {"notes": ["Every transition is moved up by 1.19 eV, which makes the least direct gap 7.83 eV, as in HSE06. The band gap in HSE06 is 7.76 eV, and without phonons nothing is absorbed between the two.", "The transition across r²SCAN's least direct gap, at Γ, is weak: its Kane energy 2|p|²/m is 0.06 eV, as a mean over polarisations (0.09 across c and 0.00 along c). That is summed over the 2 transitions within about 0.03 eV of the lowest. The first transition at that point whose mean Kane energy is 1 eV or more lies 0.14 eV higher.", "Some polarisation reaches 1 per μm at 8.00 eV, and at 8.58 eV all of them do, a spread of 0.58 eV. By axis, it is first reached at 8.00 eV across c and 8.58 eV along c.", "Up to 15 eV, the mean ε₂, smoothed, has a peak of 2.6 at 10.7 eV.", "The remaining notes are on the crystal's structure and ground state.", "Learned potentials relaxed some other structures of this formula and put them higher, and DFT didn't calculate them, so one may still be lower."]}, "run_times": {"this_property": ["HSE06 single point with band energies (52 atoms, 16 k-points, bands at 2 k-points): 62 s on 16 vCPUs (AMD EPYC).", "r²SCAN single point with independent-particle optics (52 atoms, 45 k-points, 133 empty bands): 14 min on 4 vCPUs (AMD EPYC).", "r²SCAN single point with independent-particle optics (52 atoms, 45 k-points, 1 k-point for the optics, 93 empty bands): 19 s on 16 vCPUs (AMD EPYC).", "Together these used 78 vCPU-minutes."]}}